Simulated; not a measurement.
{"formula": "Ca2InGaS5", "space_group": "Cmc2_1", "property": "refractive index and optical absorption", "method": {"name": "r²SCAN by independent particles, moved to HSE06's gap, without excitons, local fields, phonons or spin–orbit coupling", "program": "dft", "known_error": "In our tests on 54 crystals with direct gaps over 1.2 eV, it missed the refractive index measured below the gap by 3% on average, while Abbe numbers were about a quarter too high, and absorption near the edge was often only half the measured."}, "notes": ["The onsets share the error of HSE06's gap. In our tests on 150 semiconductors to which it gave 1 to 4 eV, HSE06 missed the measured gap by 0.3 eV on average, and was up to about 1 eV too narrow in ionic ones.", "Coordinates of k are in the reciprocal axes of the conventional cell.", "The remaining notes are on the crystal's structure and ground state.", "The gap in r²SCAN is typically 20 to 30% too narrow, by our tests."], "structure": {"cell": {"a": 3.775, "b": 17.378, "c": 11.868}, "sites": [["Ca", "4a", 0, 0.1084, 0], ["Ca", "4a", 0, 0.1234, 0.3584], ["In", "4a", 0, 0.2175, 0.6403], ["Ga", "4a", 0, 0.4418, 0.2315], ["S", "4a", 0, 0.0451, 0.6221], ["S", "4a", 0, 0.2829, 0.9905], ["S", "4a", 0, 0.3153, 0.2895], ["S", "4a", 0, 0.3603, 0.6723], ["S", "4a", 0, 0.5006, 0.3976]], "relaxed_in": "r²SCAN", "starting_structure": "a calculated one from the Alexandria database"}, "values": {"refractive_index_at_long_wavelengths": 2.39, "electronic_permittivity": 5.73, "refractive_index_at_589_nm": 2.52, "refractive_index_at_589_nm_by_polarisation": {"along a": 2.53, "along b": 2.48, "along c": 2.55}, "birefringence_at_long_wavelengths": 0.055, "birefringence_at_589_nm": 0.072, "abbe_number": 15, "onset_of_direct_absorption_at_1_per_μm_eV": 3.2, "onset_above_band_gap_eV": 0.32, "onset_of_direct_absorption_at_10_per_μm_eV": 3.7, "direct_absorption_at_589_nm_per_μm": 0, "efficiency_of_an_ideal_solar_cell_0.5_μm_thick_by_direct_absorption_percent": 3.0}, "ground_state": {"method": "r²SCAN", "program": "dft", "energy_above_hull_meV_per_atom": 37, "magnetic_order": "none"}, "notes_on_the_results": {"notes": ["Every transition is moved up by 0.55 eV, which makes the least direct gap 2.97 eV, as in HSE06. The band gap in HSE06 is 2.88 eV, and without phonons nothing is absorbed between the two.", "The transition across r²SCAN's least direct gap, at the zone-boundary point k = (0, 1, 0), is forbidden or nearly so: its Kane energy 2|p|²/m is under 0.01 eV. The first transition at that point whose mean Kane energy is 1 eV or more lies 1.48 eV higher.", "Some polarisation reaches 1 per μm at 3.18 eV, and at 3.29 eV all of them do, a spread of 0.11 eV. By axis, it is first reached at 3.29 eV along a, 3.24 eV along b and 3.18 eV along c.", "Up to 10 eV, the mean ε₂, smoothed, has a peak of 11 at 6.6 eV.", "Sunlight (AM1.5G) offers 2.5 mA/cm² above the band gap of 2.88 eV, of which a film 500 nm thick on a mirror, with no reflection at its front, absorbs 1.3 by direct transitions. With only the radiative loss of a perfect absorber with that gap, a film's efficiency would be 3.0%."]}, "run_times": {"this_property": ["HSE06 single point with band energies (18 atoms, 24 k-points, bands at 5 k-points): 58 s on 16 vCPUs (AMD EPYC).", "r²SCAN single point with independent-particle optics, 2 runs (18 atoms, 81 k-points): 56 s (1 k-point for the optics, 50 empty bands) and 16 min (94 empty bands) on 4 vCPUs (AMD EPYC).", "Together these used 84 vCPU-minutes."]}}